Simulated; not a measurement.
{"material": "amorphous Sb₃₈Ge₃₂Se₃₀", "family": "selector and phase-change alloys", "design": {"base": "Se", "second": "Ge", "second_percent": 32, "third": "Sb", "third_percent": 38, "fourth": null, "fourth_percent": 0}, "nominal_atomic_percent": {"Ge": 32.0, "Sb": 38.0, "Se": 30.0}, "method": "A learned potential (a NEP) cooled 6 melts of about 100 atoms (starting temperature 1200 K) at 0.7 K/ps, under 0.3 GPa, and another, PET-MAD, annealed them. r²SCAN+rVV10 then relaxed each glass's atoms and volume at 0 K. The melts were cooled under a load, which was chosen to bring six trial glasses near their measured densities. So fast a quench leaves more disorder than a real glass has, and the composition may really crystallise or unmix. The cells were relaxed in r²SCAN+rVV10 at one k-point, without spin, first by VASP and then more tightly by our DFT code, which moved a cell's atoms by up to 0.13 Å. The density, the neighbours, the spectrum and HSE06's levels are our DFT code's, of the cells as it left them. The moduli, the formation energy and any dielectric constant are VASP's, of the cells as VASP had left them. A cell counts as relaxed if no force is over 0.15 eV/Å. A learned potential proposes how the ions follow a strain or a field, and directions in which it slides are pinned. That can leave one cell's modulus a fifth too high. The moduli are Voigt's averages, an upper bound. Neighbours are counted within 0.4 Å of the sum of their covalent radii but not across four-membered rings, and their means are over the atoms. The mean bond length averages each kind of bond's median. The formation energy is from the elements' crystals and molecules, whose runs had their own cutoff and k-meshes, with no correction. The electrons' responses are plain r²SCAN's. The spectrum is our DFT code's, of independent electrons on a 2×2×2 mesh, with the empty bands raised by HSE06's shift. Tauc's line is fitted where α is 100,000 to 400,000 per cm. The index is at 1550 nm, from that spectrum alone. The index leaves out the defects' absorption, below the Tauc gap or under 0.25 eV in r²SCAN. A nearly gapless cell's index can be a fifth from the others'. In plain r²SCAN the mean gap of the cells is 0.38 eV at Γ, but 0.08 eV on the spectrum's mesh, so a gap at Γ can overstate a cell's band gap.", "check_against_measurements": {"summary": "Against measurements on chalcogenide films and glasses, this method's mean error, and its root-mean-square error in a change, were: density 3% low and 4% (32 cases, and 1 with no value); Young's modulus 14% low and 20% (32 cases); index 7% high and 11% (18 cases); dielectric constant κ 4% high and 24% (8 cases, and 2 with no value); Tauc gap 22% low and 29% (27 cases). Over amorphous materials of all sorts, they were 1% high and 2% for 50 bond lengths, and 1% high and 13% for 53 coordination numbers. Between like materials the Tauc gap did no better than predicting no change. There were too few cases to judge dielectric constant κ. No formation energy or thermal conductivity was compared. The check didn't have our DFT code's relaxation, spectra and levels, so the errors with those are untested.", "properties": {"density": {"bar": "met", "least_change_taken_as_resolved": "10%"}, "Young's modulus": {"bar": "missed, with an error in a change of 20%, against a bar of 13% and 44% for predicting no change", "least_change_taken_as_resolved": "22%"}, "refractive index": {"bar": "missed, with an error in a change of 11%, against a bar of 3.5% and 22% for predicting no change", "least_change_taken_as_resolved": "13%"}, "mean bond length": {"bar": "missed, with an error in a change of 2.7% among films, against a bar of 2% and 22% for predicting no change", "least_change_taken_as_resolved": "4%"}, "mean coordination number": {"bar": "missed, with an error in a change of 13% (15% among films), against a bar of 10% and 69% for predicting no change", "least_change_taken_as_resolved": "17%"}}, "failed": {"Tauc gap, between like materials": "an error in a change of 29%, against a bar of 9% and 24% for predicting no change"}}, "density_g_per_cm3": {"mean": 5.43, "standard_error": 0.027, "cells": 6}, "youngs_modulus_gpa": null, "refractive_index": {"mean": 4.775, "standard_error": 0.043, "cells": 6}, "tauc_gap_ev": {"mean": 0.316, "standard_error": 0.074, "cells": 6}, "mean_coordination": {"mean": 3.11, "standard_error": 0.015, "cells": 6}, "mean_bond_length_angstrom": {"mean": 2.633, "standard_error": 0.006, "cells": 6}, "formation_energy_ev_per_atom": {"mean": -0.001, "standard_error": 0.002, "cells": 6}, "reuss_lower_bound_on_youngs_modulus_gpa": null, "neighbours": {"Ge": {"Ge": {"number": 1.135, "median_distance_angstrom": 2.505}, "Sb": {"number": 1.276, "median_distance_angstrom": 2.705}, "Se": {"number": 1.432, "median_distance_angstrom": 2.431}}, "Sb": {"Ge": {"number": 1.075, "median_distance_angstrom": 2.705}, "Sb": {"number": 1.579, "median_distance_angstrom": 2.909}, "Se": {"number": 0.544, "median_distance_angstrom": 2.655}}, "Se": {"Ge": {"number": 1.528, "median_distance_angstrom": 2.431}, "Sb": {"number": 0.689, "median_distance_angstrom": 2.655}}}, "spectrum": {"note": "Near and below the gap it includes the defect states that so fast a quench leaves. There one cell's transition can dominate, and so coarse a mesh can exaggerate it. Points that those lowest transitions dominate are left out.", "photon_energy_ev": [0.8, 1.3, 1.8, 2.3, 2.8, 3.3], "epsilon_2": [10.166, 12.583, 14.818, 16.081, 16.588, 16.249]}, "each_cells_hse06_gap_between_levels_at_gamma_ev": [0.593, 0.565, 0.535, 0.394, 0.457, 0.727], "hse06_shift_of_the_spectrum_ev": 0.226, "each_cells_refractive_index": [4.84, 4.859, 4.762, 4.908, 4.687, 4.624], "notes_on_the_results": {"why_null": "Values of youngs_modulus_gpa and reuss_lower_bound_on_youngs_modulus_gpa that aren't known to be sound are left out.", "remarks": ["Cell 1 gave no response to a field. As VASP had left it, its ε∞ was very uneven or far too large, as a level in the gap can make it, and is left out.", "Cell 2 gave no response to a field. As VASP had left it, its gap in r²SCAN is under 0.25 eV, which is too narrow for a finite field.", "Cell 3 gave no response to a field. As VASP had left it, its gap in r²SCAN is under 0.25 eV, which is too narrow for a finite field.", "Cell 4 gave no response to a field. As VASP had left it, its gap in r²SCAN is under 0.25 eV, which is too narrow for a finite field.", "HSE06's highest filled and lowest empty levels at Γ may be a defect's.", "HSE06's shift is how much further apart it puts the six levels on each side of the gap, on average, than r²SCAN does.", "Tauc's line is fitted to the cells' mean r²SCAN spectrum of independent electrons, raised by HSE06's shift, where α is 100,000 to 400,000 cm⁻¹.", "The cells that have a spectrum have a mean density of 5.430 g/cm³.", "These cells' mean spectrum absorbs at the index's wavelength (α is about 90,000 cm⁻¹), so that figure is the real part."]}, "run_times": ["melt and quench on a learned NEP in LAMMPS, and an anneal on PET-MAD-S 1.6, 6 runs (100 atoms): 1,027 to 1,711 s each on 4 vCPUs (AMD EPYC).", "r²SCAN+rVV10 relaxation in our DFT code, 6 runs (100 atoms): 102 to 163 s each on 8 vCPUs (AMD EPYC, Intel Xeon).", "r²SCAN optical spectrum and HSE06 levels in our DFT code, 6 runs (100 atoms): 102 to 223 s each on 16 vCPUs (AMD EPYC, Intel Xeon)."]}